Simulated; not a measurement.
{"formula": "Y4Mg3Ag", "space_group": "P4/mmm", "property": "plasma frequency and Fermi velocity", "method": {"name": "r²SCAN", "program": "The DFT code and BoltzTraP2 26.3.1", "known_error": "In our tests on 28 metals, its plasma frequencies missed the measured ones by 13% in the median and were mostly too high, most of all in the magnets Fe and FeSn, at 1.7 and 2.6 times the measured."}, "notes": ["BoltzTraP2 interpolated the bands from 255 irreducible k-points. The sums over the Fermi surface are at 300 K, without spin–orbit coupling. The plasma frequency is Drude's, unscreened. All electrons are taken to have one mean free path λ, which isn't calculated. Correlations that make electrons heavier are left out.", "These are the figures of the magnetic order that is given, and can change much with that order."], "caution": "The crystal's structure or ground state is in some doubt; see the notes after the results.", "structure": {"cell": {"a": 3.73, "c": 15.334}, "sites": [["Y", "2g", 0, 0, 0.1292], ["Y", "2g", 0, 0, 0.386], ["Mg", "1c", 0.5, 0.5, 0], ["Mg", "2h", 0.5, 0.5, 0.255], ["Ag", "1d", 0.5, 0.5, 0.5]], "relaxed_in": "r²SCAN", "starting_structure": "a calculated one from the Alexandria database"}, "values": {"plasma_frequency_eV": 3.3, "rms_fermi_velocity_1e5_m_per_s": 3.85, "resistivity_times_mean_free_path_1e-16_ohm_m2": 18.6, "lowest_plasma_frequency_eV": 3.29, "highest_plasma_frequency_eV": 3.3, "resistivity_times_mean_free_path_along_best_axis_1e-16_ohm_m2": 18.5, "resistivity_times_mean_free_path_along_worst_axis_1e-16_ohm_m2": 18.9, "spin_polarisation_of_current_percent": -6}, "ground_state": {"method": "r²SCAN", "program": "dft", "energy_above_hull_meV_per_atom": 6, "magnetic_order": "ferromagnetic", "kind_of_order_is_decided_in_this_method": false}, "notes_on_the_results": {"notes": ["The plasma frequency is 3.30 eV in the ab plane and 3.29 along c, with a root mean square of 3.30.", "The resistivity times λ is 18.5 × 10⁻¹⁶ Ω m² in the ab plane and 18.9 along c, with a harmonic mean of 18.6.", "The mean plasma frequency is 2.26 eV for the majority spin and 2.40 eV for the minority spin, which add in squares. In these sums the two spins have 0.39 and 0.36 states per eV and atom, with root-mean-square velocities of 3.68 and 4.02 × 10⁵ m/s. With one relaxation time, the current's spin polarisation is 6%, in favour of the minority spin.", "The remaining notes are on the crystal's structure and ground state.", "The magnetic order is undecided, since a rougher run with opposed spins, which are slight within the atomic spheres, ended near or below parallel spins and wasn't followed up. DFT often gives a metal weak moments that the real one lacks, so this one's may not be real."]}, "run_times": {"this_property": ["r²SCAN single point with band energies, 5 runs (8 atoms, 392 k-points, spin-polarised): from 16 s (bands at 110 k-points) to 32 s (bands at 320 k-points) on 16 vCPUs (AMD EPYC), summing to 2.0 min.", "BoltzTraP2, band interpolation and Boltzmann transport, 3 runs (8 atoms): from 5 s (16 bands, 45 irreducible k-points) to 7 s (18 bands, 255 irreducible k-points) on 4 vCPUs (AMD EPYC), summing to 18 s.", "Together these used 33 vCPU-minutes."]}}